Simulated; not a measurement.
{"formula": "CuZnSe2", "space_group": "Pmn2_1", "property": "relaxed structure and formation energy", "method": {"name": "r²SCAN", "program": "dft", "known_error": "On compounds other than oxides and halides in our tests, it missed measured formation enthalpies by 0.06 eV per atom and volumes by 1.6% on average. Its competing phases and elements may have used any of our builds. Put on one zero, their energies agreed within 0.13 meV per atom in nine of ten, but about one magnetic run in fifty ended in another state."}, "notes": ["A learned potential took the relaxation's first steps, and DFT finished it. No distortion of lower symmetry was looked for, except any that an order of spins or orbitals brings, so the crystal may be unstable against one.", "The hull is built from a list of measured and predicted phases of these elements, in the same method. Most of those were relaxed by a learned potential and then loosely by DFT, which in a few left the potential's cell as it was.", "In our tests the cohesive energies of 22 transition metals missed by 0.4 eV per atom on average, and a compound carries its elements' errors in proportion.", "The states at the Fermi level are averaged over about 0.1 eV.", "A label such as Se1 counts that element's sites, in the structure's order.", "The formation energy is relative to fcc Cu, hcp Zn and trigonal Se."], "caution": "Some of these results are doubtful; see the notes after them.", "structure": {"cell": {"a": 3.951, "b": 7.902, "c": 5.486}, "sites": [["Cu", "2a", 0, 0.1215, 0], ["Zn", "2a", 0, 0.6296, 0.0114], ["Se", "2a", 0, 0.3694, 0.2509], ["Se", "2a", 0, 0.8838, 0.2655]], "relaxed_in": "r²SCAN", "before_relaxation": {"source": "a calculated one from the Alexandria database", "space_group": "Pmn2_1", "cell": {"a": 3.985, "b": 7.988, "c": 5.576}, "sites": [["Cu", "2a", 0, 0.1217, 0], ["Zn", "2a", 0, 0.6293, 0.0124], ["Se", "2a", 0, 0.3686, 0.2505], ["Se", "2a", 0, 0.8843, 0.2649]]}}, "values": {"formation_energy_eV_per_atom": -0.48, "energy_above_hull_meV_per_atom": 47, "cohesive_energy_eV_per_atom": 3.09, "band_gap_eV": 0.0, "states_at_fermi_level_per_eV_per_atom": 0.63, "unenhanced_sommerfeld_coefficient_mJ_per_K2_per_mol_of_atoms": 1.48, "density_g_per_cm3": 5.56, "volume_Å3_per_atom": 21.41, "magnetic_order": "none", "dimensions_of_bonding": 3, "is_polar": true, "nearest_neighbours_Å": {"Cu–Se": 2.36, "Zn–Se": 2.44}, "neighbours": {"Cu": "4 Se (2 at 2.36, 1 at 2.38 and 1 at 2.39 Å) [CuSe₄ tetrahedron, angles 107 to 114°]", "Zn": "4 Se (3 at 2.44 and 1 at 2.45 Å) [ZnSe₄ tetrahedron]", "Se1": "1 Cu at 2.39 Å and 3 Zn at 2.44 Å", "Se2": "3 Cu (2 at 2.36 and 1 at 2.38 Å) and 1 Zn at 2.45 Å"}, "shortest_distances_of_other_pairs_Å": {"Cu–Zn": 3.87, "Cu–Cu": 3.89, "Zn–Zn": 3.95}, "lowest_mixture_of_other_formulas": [{"formula": "CuSe", "space_group": "P-3m1", "share_of_atoms": 0.5, "formation_energy_eV_per_atom": -0.203, "structure_is_from": "our own calculations"}, {"formula": "ZnSe", "space_group": "F-43m", "share_of_atoms": 0.5, "formation_energy_eV_per_atom": -0.851, "structure_is_from": "the Materials Project"}], "energy_above_that_mixture_meV_per_atom": 47}, "notes_on_the_results": {"notes": ["Through its 4 Se, Cu shares corners with 6 Cu (Cu–Se–Cu 110 to 114°) and 6 Zn. Through its 4 Se, Zn shares corners with 6 Cu and 6 Zn (Zn–Se–Zn 108°).", "Another structure of this formula, one from Alexandria in space group R3m, lies 6 meV per atom below the crystal. That structure has a formation energy of −0.487 eV per atom and 21.4 Å³ per atom, and is listed with 4 atoms in its primitive cell. On its own mesh of k-points, that structure's gap is zero in r²SCAN.", "No lower state came from starting with parallel or opposed spins."]}, "run_times": {"relaxation_and_ground_state": ["The learned potential PET-MAD, first guess at the structure, which DFT may not use (8 atoms): 7 s on 4 vCPUs (AMD EPYC).", "r²SCAN single point, 10 runs (8 atoms): from 15 s (240 k-points, light settings) to 53 s (210 k-points, spin-polarised, light settings) on 4 vCPUs (Intel Xeon), summing to 4.9 min.", "r²SCAN single point, 4 runs (16 atoms, spin-polarised, light settings): from 14 s (128 k-points) to 20 s (120 k-points) on 16 vCPUs (Intel Xeon), summing to 68 s.", "r²SCAN relaxation, 2 runs (8 atoms): 5 s (210 k-points, 5 steps) and 9 s (500 k-points, 4 steps) on 16 vCPUs (AMD EPYC).", "r²SCAN single point with band energies (8 atoms, 280 k-points, bands at 240 k-points): 9 s on 16 vCPUs (AMD EPYC).", "Together these used 44 vCPU-minutes."]}}